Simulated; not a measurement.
{"formula": "CaZn7O8", "space_group": "P3m1", "property": "surface energy and band edges", "of": {"face": "(1 0 -1 1)", "terminations": ["O, with 2 Zn at 0.37 Å beneath it as cut", "O, with CaZn at 0.83 Å beneath it as cut"]}, "method": {"name": "r²SCAN on a slab", "program": "dft"}, "notes": ["The cut parts a slightly buckled plane of atoms, and a face that ends in the whole plane can have very different values.", "The cut breaks 11.7 Zn–O (1.96 to 2.00 Å) and 3.9 Ca–O (2.17 to 2.26 Å) bonds per nm², for the two new faces together.", "The slab's two sides differ, so its energy and stress are their means, and any pair of numbers is in the order of the terminations.", "The slab is bare and stoichiometric. A learned potential (PET-OMat) chose its cut.", "The remaining notes are on the crystal's structure and ground state.", "The gap of an oxide of Zn, Cd, In or tetravalent Sn in r²SCAN is often half the real one."], "caution": "Some of these results are doubtful; see the notes after them.", "structure": {"cell": {"a": 6.603, "c": 5.249}, "sites": [["Ca", "1a", 0, 0, 0], ["Zn", "1b", "1/3", "2/3", 0.4979], ["Zn", "3d", 0.5001, 0.4999, 0.9969], ["Zn", "3d", 0.8285, 0.1715, 0.5015], ["O", "1a", 0, 0, 0.4311], ["O", "1b", "1/3", "2/3", 0.88], ["O", "3d", 0.4987, 0.5013, 0.3769], ["O", "3d", 0.8196, 0.1804, 0.8735]], "relaxed_in": "r²SCAN", "starting_structure": "a calculated one, made by putting other elements into a structure from the Materials Project or the Crystallography Open Database and relaxing it with the learned potential PET-OMat", "slab": {"atoms": 160, "thickness_A": 19.3, "surface_cell": {"a": 8.44, "b": 12.58, "gamma": 75.0}}}, "values": {"mean_surface_energy_J_per_m2": null, "ionisation_energy_eV": null, "electron_affinity_eV": null}, "ground_state": {"method": "r²SCAN", "program": "dft", "energy_above_hull_meV_per_atom": 39, "magnetic_order": "none"}, "notes_on_the_results": {"notes": ["As cut, the slab has an electric field inside, from a polar cut or from charge that passes between its sides, and it wasn't relaxed. Another termination of this face needn't have one. Such a field tilts a slab's levels, and makes its energy depend on its thickness. So its figures are unreliable, and none is given as a value."], "on_the_method": {"known_error": "None applies, since it gives no value."}}, "run_times": {"this_property": ["The learned potential PET-OMat, first guess at the structure, which DFT may not use (16 atoms): 11 s on 4 vCPUs (Intel Xeon).", "The learned potential PET-OMat, screening and relaxations of candidate slabs, 4 runs (at most 128 atoms): from 2.4 min (1 face) to 5.5 min (13 faces) on 16 vCPUs (AMD EPYC), summing to 15 min.", "r²SCAN single point, 22 runs: from 14 s (32 atoms, 42 k-points) to 25 min (160 atoms, 35 k-points, cell with vacuum) on 16 vCPUs (AMD EPYC), summing to 70 min.", "r²SCAN single point, 5 runs: from 16 s (16 atoms, 64 k-points) to 36 s (32 atoms, 16 k-points, cell with vacuum) on 4 vCPUs (AMD EPYC), summing to 2.0 min.", "r²SCAN relaxation in a fixed cell (32 atoms, 12 k-points, cell with vacuum, 5 steps): 62 s on 4 vCPUs (Intel Xeon 6975P-C).", "r²SCAN relaxation in a fixed cell, 5 runs (cell with vacuum): from 27 s (48 atoms, 12 k-points, 5 steps) to 70 s (96 atoms, 8 k-points, 5 steps) on 16 vCPUs (AMD EPYC), summing to 3.8 min.", "r²SCAN single point with band energies, 3 runs (bands at 22 k-points, cell with vacuum): from 47 s (48 atoms, 16 k-points) to 2.4 min (96 atoms, 8 k-points) on 16 vCPUs (AMD EPYC), summing to 5.6 min.", "r²SCAN single point with band energies, 2 runs (16 atoms, bands at 1 k-point): 10 s (60 k-points) and 10 s (48 k-points) on 4 vCPUs (AMD EPYC).", "HSE06 single point, 4 runs: from 18 s (16 atoms, 60 k-points) to 2.3 min (64 atoms, 6 k-points, cell with vacuum) on 16 vCPUs (AMD EPYC), summing to 5.5 min.", "Together these used 27 vCPU-hours.", "These runs were for 7 cuts of its faces together."]}}